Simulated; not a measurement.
{"formula": "GaAlO3", "space_group": "C2/m", "property": "point defect", "of": {"defect": "Mg on Al's site"}, "method": {"name": "r²SCAN supercell at one k-point, searched from several starting structures in PBEsol, corrected for its size, and set against HSE06's band edges, with the energies of the states that are stable or nearly so from a larger supercell of 190 atoms", "program": "VASP 6.6.1, with our DFT code for the band edges and the permittivity, and pydefect 0.10.1 for the correction", "known_error": "Twenty-four acceptors' levels were 0.26 eV from measured ones on average, and mostly too deep, and localised holes were up to 0.8 eV too deep; formation energies were 0.5 eV off for Schottky and Frenkel pairs, nearly all in halides, and a like calculation of neutral oxygen vacancies was 0.8 eV off; those tests had no larger supercell, with which 21 acceptors' error fell from 0.22 to 0.16 eV."}, "notes": ["Charges from +1 to −1 were calculated, in a supercell of 100 atoms whose images lie 10.3 Å apart. There, at one mean-value k-point, away from Γ, VASP relaxed 22 defect structures with PBEsol, and then, with r²SCAN, the best at each charge that the defect held. A relaxation stops, often at its first step in the second functional, once it is predicted to gain under 4 meV more in the first or 8 meV in the second, and that gain is counted. One that runs out of steps may have up to 50 meV left. The size correction (after Kumagai and Oba) uses a static permittivity of 8.4 to 11.1 by axis.", "The remaining notes are on the crystal's structure and ground state.", "The gap in r²SCAN is typically 20 to 30% too narrow, by our tests."], "caution": "Some of these results are doubtful; see the notes after them.", "structure": {"cell": {"a": 12.003, "b": 2.954, "c": 5.724, "beta": 104.26}, "sites": [["Ga", "4i", 0.0915, 0, 0.2969], ["Al", "4i", 0.3399, 0, 0.1816], ["O", "4i", 0.1651, 0, 0.6174], ["O", "4i", 0.1751, 0, 0.0611], ["O", "4i", 0.4988, 0, 0.2409]], "relaxed_in": "r²SCAN", "starting_structure": "an ordered model of a disordered alloy, made by putting other elements into a structure from the Materials Project or the Crystallography Open Database and relaxing it with the learned potential PET-OMat"}, "values": {"host_band_gap_eV": 5.14, "stable_charges": [0, -1], "further_charges_may_be_stable": true, "transition_levels": [{"charges": "0/-1", "above_valence_band_eV": 1.3, "below_conduction_band_eV": 3.84, "kind": "hole localised at the defect"}], "formation_energy_with_fermi_level_at_valence_band_top_eV": {"+1": 2.88, "0": 1.94, "-1": 3.24}, "formation_energy_with_fermi_level_in_mid_gap_eV": 0.67, "growth_for_these_energies": {"favours_the_defect": "most", "chemical_potentials_from_elements_at_0_K_eV": {"Mg": -5.29, "Al": -6.62}, "in_equilibrium_with": ["O₂ gas at 1000 K and 1 bar", "solid Al₂O₃ from the Materials Project", "solid Ga₂O₃ from the Materials Project", "solid MgGaAlO₄ from OQMD"]}, "unpaired_electrons": {"0": 1, "-1": 0}, "capture_of_a_carrier": {"charge_before": 0, "captures": "electron", "zero_phonon_line_eV": 3.84, "relaxation_energy_eV": 1.23, "mean_phonon_energy_meV": 63, "huang_rhys_factor": 19.4, "classical_barrier_to_nonradiative_capture_eV": 1.39, "emission_peak_if_radiative_eV": 2.61, "emission_width_at_300_K_eV": 0.72}}, "ground_state": {"method": "r²SCAN", "program": "our DFT code", "energy_above_hull_meV_per_atom": 2, "magnetic_order": "none"}, "notes_on_the_results": {"notes": ["Aligned by the mean electrostatic potential, HSE06's valence-band top lies 0.88 eV below r²SCAN's, and its conduction-band bottom 0.28 eV above r²SCAN's, whose gap is 3.97 eV with the supercell's settings. Unless it is said below, a deep level stays put while those edges move, so its depth changes by that edge's shift.", "With r²SCAN, VASP also relaxed the states that are stable or nearly so in a larger supercell, of 190 atoms whose images lie 13.1 Å apart, and corrected them likewise. That changed their energies by −0.01 eV at 0 with the hole trapped, 0.00 eV at 0 with the hole trapped in another way and −0.03 eV at −1. The results include those changes, while the structures, the relaxation that follows a capture and any other state's energy are the first cell's. Counting from the valence-band top, the first cell alone gave (0/−1) at 1.33 eV.", "At the level (0/−1) the hole is localised on a single O (one with 1 Al, 1 Ga and 1 Mg neighbours). Its energy is taken from the orbital that it empties, in the distorted cell with that orbital filled, since r²SCAN would spread it out, and moves with the valence-band top from r²SCAN to HSE06. It isn't known whether the defect can turn positive, since no starting structure put a second hole into the first one's distortion.", "At a charge of −1, it has 6 O at 1.95 to 2.11 Å, where Al had 6 O at 1.85 to 2.01 Å. At a charge of 0 the defect has the localised hole. 78% of its orbital is on one O. The O's bond to Ga, of 1.80 Å, lengthens by 0.10 Å, its bond to Al, of 1.84 Å, lengthens by 0.11 Å, and its bond to Mg, of 2.01 Å, lengthens by 0.10 Å.", "These energies put the crystal 2 meV per atom above its competing phases of other formulas, which is within the functional's error, so it is taken as level with them, which narrows the chemical potentials' range or fixes them.", "At a charge of 0 the defect can capture an electron from the conduction-band bottom, which frees 3.84 eV. The atoms then move, by 2.3 amu^½ Å in mass-weighted distance, and give 1.23 eV to phonons, so the emission peaks at 2.61 eV. Of that relaxation, 0.38 eV is the correction for the cell's size, mostly for the ions' polarisation beyond it. The motion and its forces are only those within the cell. By the forces that set off that motion, the phonons' mean energy is 63 meV, and so the Huang–Rhys factor is 19. That makes the band 0.66 eV wide at half its height in the cold, and 0.72 eV at 300 K. The two states' parabolas cross 1.4 eV up, which is the classical barrier to capture without light. Any error in HSE06's gap passes into these energies. Stiff modes rule the phonons' mean energy, so the Huang–Rhys factor is a lower bound. In our tests in GaN, this method's emission peaks were 0.15 to 0.9 eV too low.", "By this method a hole also traps itself in the perfect crystal, by 0.63 eV, so no more than the rest of its depth binds it to the defect.", "O₂ is taken as no richer than at 1000 K and 1 bar, and all else is at 0 K. With the Fermi level less than 1.90 eV below the conduction-band bottom its energy is below zero, so it would form until it had pushed the Fermi level back.", "Only the nearest neighbours are listed, so longer bonds may be left out. HSE06 often makes so wide a gap too narrow, by a few tenths of an eV or, in the widest, by over 2 eV, so levels may lie further from one edge or both than is given, and one just inside the true gap may be missed. The edges' error also passes into the formation energies of charged states, and of those with a shallow or localised carrier."]}, "run_times": {"this_property": ["Our DFT code, r²SCAN single point (10 atoms, 96 k-points): 6 s on 4 vCPUs (AMD EPYC).", "Our DFT code, HSE06 single point with band energies (10 atoms, 80 k-points, bands at 3 k-points): 32 s on 16 vCPUs (AMD EPYC).", "Our DFT code, r²SCAN single point with band energies (10 atoms, 200 k-points, bands at 4 k-points): 9 s on 4 vCPUs (AMD EPYC).", "Our DFT code, r²SCAN DFPT Γ-point phonons, permittivity and Born charges with their ground state (10 atoms, 96 k-points, further k-points of its own for the field's response): 14 s on 16 vCPUs (AMD EPYC).", "pydefect, finite-size charge corrections, 31 runs: 1 to 5 s each on 4 vCPUs, summing to 80 s.", "Its runs, timed or not, include those on the perfect crystal, and any on an element, but not those behind its hull of competing phases."]}}